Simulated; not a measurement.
{"formula": "Cd2CoF6", "space_group": "P4_2/mnm", "property": "refractive index and optical absorption", "method": {"name": "r²SCAN+U by independent particles, moved to HSE06's gap, without excitons, local fields, phonons or spin–orbit coupling", "program": "dft", "known_error": "We have no test on magnets, and in our tests on 54 other crystals with direct gaps over 1.2 eV, it missed the refractive index measured below the gap by 3% on average."}, "notes": ["In a magnet one shift for all transitions is crude, and those within an ion's own shell, which colour many such crystals, are missing.", "The onsets share the error of HSE06's gap. In our tests on 44 magnetic insulators of 3d metals, HSE06 missed the measured gap, mostly an edge of absorption, by 0.7 eV on average, and was usually too wide.", "The remaining notes are on the crystal's structure and ground state.", "In our tests on five chlorides and bromides, the gap in r²SCAN with a U was up to 1.5 eV too narrow. We have tested no fluoride, whose gap may be several eV too narrow.", "r²SCAN+U can choose the wrong magnetic order, or give one to a crystal that really has none."], "caution": "The crystal's structure or ground state is in some doubt; see the notes after the results.", "structure": {"cell": {"a": 4.967, "c": 10.204}, "sites": [["Cd", "4e", 0, 0, 0.3341], ["Co", "2a", 0, 0, 0], ["F", "4f", 0.2896, 0.2896, 0], ["F", "8j", 0.3134, 0.3134, 0.3442]], "relaxed_in": "r²SCAN+U (U = 2.3 eV on Co)", "starting_structure": "a calculated one from the Alexandria database"}, "values": {"refractive_index_at_long_wavelengths": 1.55, "electronic_permittivity": 2.39, "refractive_index_at_589_nm": 1.56, "refractive_index_at_589_nm_by_polarisation": {"across c": 1.55, "along c": 1.58}, "birefringence_at_long_wavelengths": 0.028, "birefringence_at_589_nm": 0.029, "abbe_number": 55, "onset_of_direct_absorption_at_1_per_μm_eV": 5.34, "onset_above_band_gap_eV": 1.94, "onset_of_direct_absorption_at_10_per_μm_eV": 6.43, "direct_absorption_at_589_nm_per_μm": 0, "efficiency_of_an_ideal_solar_cell_0.5_μm_thick_by_direct_absorption_percent": 0.0}, "ground_state": {"method": "r²SCAN+U", "program": "dft", "energy_above_hull_meV_per_atom": 38, "magnetic_order": "antiferromagnetic", "kind_of_order_is_decided_in_this_method": false}, "notes_on_the_results": {"notes": ["Every transition is moved up by 0.89 eV, which makes the least direct gap 3.40 eV, as in HSE06. That is also its band gap.", "The transition across r²SCAN+U's least direct gap is forbidden or nearly so: its Kane energy 2|p|²/m is under 0.01 eV. The first transition at that point whose mean Kane energy is 1 eV or more lies 2.78 eV higher.", "Direct absorption that is under 1 per μm, but can still matter in a thick piece, begins at the least direct gap of 3.40 eV.", "Some polarisation reaches 1 per μm at 5.14 eV, and at 5.51 eV all of them do, a spread of 0.38 eV. By axis, it is first reached at 5.48 eV across c and 5.14 eV along c.", "Up to 10 eV, the mean ε₂, smoothed by 0.1 eV, has peaks of 1.5 at 7.9 eV and 1.4 at 9.5 eV.", "The remaining notes are on the crystal's structure and ground state.", "The magnetic order is undecided, since the lowest states are too close to rank with confidence.", "The gap depends on the order: in r²SCAN+U and on the same k-points, another state, with a net moment of 3.0 μB per formula unit, has a gap that is 0.08 eV narrower."]}, "run_times": {"this_property": ["HSE06 single point with band energies (36 atoms, 20 k-points, bands at 6 k-points, spin-polarised): 2.1 min on 32 vCPUs (Intel Xeon).", "r²SCAN+U single point with independent-particle optics (36 atoms, 72 k-points, 326 bands, k·p interpolation between the k-points, spin-polarised): 1.9 min on 16 vCPUs (AMD EPYC).", "r²SCAN+U single point with independent-particle optics (36 atoms, 72 k-points, 1 k-point for the optics, 77 empty bands, spin-polarised): 4.3 min on 16 vCPUs (Intel Xeon).", "Together these used 2.8 vCPU-hours."]}}